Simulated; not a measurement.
{"formula": "Mo4Co2C", "space_group": "Fd-3m", "property": "magnetic ground state among collinear orders", "method": {"name": "r²SCAN", "program": "dft", "known_error": "On metals of V to Ni other than oxides and halides in our tests, it told rightly whether a magnet has a net moment or is an antiferromagnet in 82 of 96, made strong magnets' net moments 14% too large on average, and gave moments to 13 of 22 that have no magnetic order. Its competing phases and elements may have used one too. Put on one zero, their energies agreed within 0.13 meV per atom in nine of ten, but about one magnetic run in fifty ended in another state."}, "notes": ["The moments are spins alone, and a site's is that within a sphere whose radius is about 0.4 of its atom's shortest bond.", "A label such as Mo1 counts that element's sites, in the structure's order.", "The polarisation is averaged over about 0.1 eV.", "Moments that are too large can reverse the polarisation's sign, as they do in iron.", "r²SCAN puts the magnetic metals Cr, Fe and Co too low in energy beside many of their compounds, so one that has been made can seem unstable, most of all where that element is among its competing phases.", "In our tests r²SCAN made most magnetic metals' net moments too large, a few by over half. A weak moment can be several times too large, and even a large one may not be real."], "caution": "Some of these results are doubtful; see the notes after them.", "values": {"magnetic_order": "ferromagnetic", "kind_of_order_is_decided_in_this_method": true, "net_moment_μB_per_formula_unit": 1.86, "magnetisation_T": 0.24, "site_moments_μB": {"Mo1": -0.1, "Co": 1.04}, "spin_polarisation_at_fermi_level_percent": 35, "list_of_orders": [{"order": "parallel spins", "energy_meV_per_magnetic_atom": 0}, {"order": "spins opposed in half of the Co–Co pairs at 2.57 Å and 1/4 at 4.10 Å", "energy_meV_per_magnetic_atom": 28}, {"order": "spins opposed in none of the Co–Co pairs at 2.57 Å and half at 4.10 Å", "energy_meV_per_magnetic_atom": 30}, {"order": "spins opposed in none of the Co–Co pairs at 2.57 Å and 1/4 at 4.10 Å", "energy_meV_per_magnetic_atom": 32}]}, "structure": {"origin_choice": 2, "cell": {"a": 11.242}, "sites": [["Mo", "16c", 0, 0, 0], ["Mo", "48f", 0.4353, 0.125, 0.125], ["Co", "32e", 0.2059, 0.2059, 0.2059], ["C", "16d", 0.5, 0.5, 0.5]], "relaxed_in": "r²SCAN", "starting_structure": "a calculated one from the Materials Project"}, "ground_state": {"method": "r²SCAN", "program": "dft", "energy_above_hull_meV_per_atom": 47}, "notes_on_the_results": {"notes": ["By their coarse meshes of k-points, the list's energies can be several meV off.", "This is the lowest state found from 12 collinear starts. The list's distances and energies, per Co, are from rougher runs with fewer k-points, on the structure relaxed from parallel spins. With the two compared states relaxed and with the full k-points, the best other state lies 23 meV per Co higher. The list leaves out further states, from +34 up."]}}